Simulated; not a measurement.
{"formula": "Bi2O2(BO3)", "space_group": "Cmc2_1", "property": "Bader charges", "method": {"name": "r²SCAN, with Bader's analysis of the density", "program": "our DFT code", "known_error": "In our tests on over 100 crystals, our DFT code's and VASP's mean charges of an element differed by 0.01 e in the median, and by about 0.3 e at most, in perchlorates, where our DFT code's match a calculation with all the electrons."}, "notes": ["Sites are numbered by element in the order of the structure's list, and are given only where an element's atoms differ by 0.05 e or more.", "A Bader charge is not an oxidation state: in a salt it's usually smaller, and in an alloy it also counts how the atoms share the space.", "Our own script averages the atoms' charges, and gives any maximum of the density on a bond between two like atoms of a non-metal or metalloid to those atoms.", "Electrons between the atoms, as in an electride, count as an atom's unless the density has a maximum there.", "The values leave out spin–orbit coupling."], "caution": "The crystal's structure or ground state is in some doubt; see the notes after the results.", "structure": {"cell": {"a": 13.734, "b": 5.427, "c": 5.495}, "sites": [["Bi", "8b", 0.1579, 0.2297, 0], ["B", "4a", 0, 0.3055, 0.4333], ["O", "4a", 0, 0.4403, 0.9551], ["O", "8b", 0.0878, 0.1859, 0.4175], ["O", "8b", 0.2417, 0.4982, 0.2294]], "relaxed_in": "r²SCAN", "starting_structure": "a calculated one from the Materials Project"}, "values": {"mean_charges_e": {"Bi": 2.11, "B": 2.41, "O": -1.32}, "charges_of_unlike_sites_e": {"O1": -1.37, "O2": -1.45, "O3": -1.18}, "mean_basin_volumes_Å3": {"Bi": 16.7, "B": 1.5, "O": 13.5}}, "ground_state": {"method": "r²SCAN", "program": "our DFT code", "energy_above_hull_meV_per_atom": 77, "magnetic_order": "none"}, "notes_on_the_results": {"notes": ["The remaining notes are on the crystal's structure and ground state.", "By the formula's charges, its Bi has a partly filled s shell, so in the real crystal those ions may split into two valences and open a gap. In our tests BaBiO₃, SrBiO₃ and BiO₂ were metals with one Bi site, but had gaps in lower forms with two."]}, "run_times": {"this_property": ["Our DFT code, r²SCAN single point with Bader charges (16 atoms, 480 k-points): 17 s on 16 vCPUs (AMD EPYC)."]}}